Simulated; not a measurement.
{"material": "amorphous Al₀.₅Y₀.₅O₁.₂₉N₀.₁₄ on GaN", "family": "amorphous insulators on GaN and silicon carbide", "design": {"channel": "GaN", "host": "Al", "guest": "Y", "share": 0.5, "nitrogen": 0.1}, "what": "band alignment of amorphous Al₀.₅Y₀.₅O₁.₂₉N₀.₁₄ on GaN(0001)", "method": "The line-up is the mean of 10 stacks in r²SCAN, and the insulator's edges are the median of 6 vibrating cells in dielectric-dependent PBE0. All were quenched with the learned potential PET-MAD. The channel's edges are HSE06's, with spin–orbit coupling. The code is our DFT code, but for the channel's lattice and spin–orbit shift and the permittivity, which are VASP's. The interfaces are abrupt, with no interlayer. A stack has a gap if r²SCAN gives it over 0.3 eV at its one k-point. The others are averaged in, and the barriers are unsound if they are the majority. The optical permittivity is from r²SCAN in VASP.", "check_against_measurements": {"summary": "Barriers for holes were compared with 18 photoemission values from three groups, mostly of simple oxides on GaN. A change of insulator within one group's values was 0.63 eV off, against 1.03 eV for predicting no change, but among the metal oxides alone it was hardly better than predicting no change. Barriers for electrons failed the same check (1.6 eV off, no better than no change), and oxynitrides, the interface's own dipole and the other properties are unchecked.", "properties": {"barrier for holes": {"bar": "missed, with an error in a change of 0.63 eV, where 0.5 was allowed and predicting no change gives 1.03", "least_change_taken_as_resolved": "0.65 eV"}}, "failed": {"barrier for electrons": "an error in a change of 1.63 eV, against a bar of 0.50 and 1.60 for predicting no change"}}, "known_limit": "Against 12 measured cases on GaN and SiC, ten of this method's conduction edges were within about 0.8 eV, as often high as low. MgO's was about 3 eV too low, and that of an oxide of Al and Ti 1.5 eV too high. So a change in the barrier for electrons between insulators was no better than predicting none.", "caveats": ["By our own rule, a cell is partly crystallised if its cations' strongest Bragg peak is over half a perfect crystal's. Glassy ones have 0.15 to 0.4 of it, and some lie between.", "The hybrid's gaps of these glasses can miss those of real films by about 2 eV either way. Silica's is 9.9 eV against a measured 8.9 (Afanas'ev and Stesmans, 2000), and MgO's barriers on GaN are 2.3 eV for holes and 0.1 for electrons, against a measured 1.2 and 2.8 (Supardan and colleagues, 2019)."], "against_photoemission": "This very pair wasn't compared. In the check's Al₂O₃ on GaN, the insulator's conduction edge over the channel's valence edge is 0.13 eV above the median of 3 series of measurements (whose values span 0.8 eV), and the barrier for holes is within 0.1 eV of the median of 2 series of measurements (whose values span 0.8 eV). In the check's Al₀.₆₄Ti₀.₃₆O₁.₆₈ on GaN, the insulator's conduction edge over the channel's valence edge is 1.55 eV above one group's measured value, and the barrier for holes is 0.66 eV above one group's measured value. Nitrogen moves the valence edge, and this design may miss by another amount.", "percent_of_stacks_with_a_gap": 100.0, "channel_gap_ev": 3.154, "values": {"electron_barrier_ev": 1.733, "hole_barrier_ev": 0.594, "insulator_gap_ev": 5.481, "density_g_cm3": 4.053, "optical_permittivity": 3.421}, "standard_errors_of_sampling": {"electron_barrier_ev": 0.096, "hole_barrier_ev": 0.167, "insulator_gap_ev": 0.166, "density_g_cm3": 0.043, "optical_permittivity": 0.025}, "partly_crystallised_but_counted_with_the_rest": {"stacks": "0 of 10", "cells_of_the_glass": "0 of 6"}, "definitions": "The barrier for holes is the channel's valence edge less the insulator's, and that for electrons is the insulator's conduction edge less the channel's. By our own rule, the glass's valence edge passes over one filled level for every 20 anions, which in oxides usually puts it 0.2 to 0.7 eV under the highest, and with nitrogen can put it further. Its conduction edge passes over up to as many empty levels that are spread over fewer than ten atoms.", "run_times": ["r²SCAN and HSE06 on the channel's crystal in our DFT code (4 atoms): 11 s on 16 vCPUs (Intel Xeon).", "melt, quench and vibrations of the glass with PET-MAD, 6 runs (112 atoms): 2,210 to 2,856 s each on 4 vCPUs (AMD EPYC).", "r²SCAN relaxation of the glass in our DFT code, 6 runs (112 atoms): 178 to 834 s each on 16 vCPUs (AMD EPYC, Intel Xeon).", "levels of the glass in our DFT code, once with HSE06 and twice with dielectric-dependent PBE0, 6 runs (112 atoms): 197 to 397 s each on 16 vCPUs (AMD EPYC, Intel Xeon).", "melt and quench of the insulator on the channel with PET-MAD, 10 runs (293 atoms): 1,160 to 1,787 s each on 16 vCPUs (AMD EPYC, Intel Xeon).", "r²SCAN relaxation of the stack in our DFT code, 10 runs (383 atoms): 338 to 972 s each on 16 vCPUs (AMD EPYC, Intel Xeon)."]}